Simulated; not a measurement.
{"formula": "La4As2O4S5", "space_group": "P1", "property": "piezoelectric response", "method": {"name": "r²SCAN, from the Berry phases and stresses of strained cells, the Born charges and the vibrations at Γ, at 0 K", "program": "dft", "known_error": "In our tests of r²SCAN on three crystals like wurtzite, d₃₃ was 2 to 20% from the measured one, and a soft crystal's coefficients, or those whose electrons' and atoms' parts largely cancel, can be much further off."}, "notes": ["The coefficients are the independent ones of one domain, in Voigt's notation, with x along a and y in the plane of a and b. e is for a held strain, and d for a free crystal. Both change sign in the inverted crystal.", "The remaining notes are on the crystal's structure and ground state.", "The gap in r²SCAN is typically 20 to 30% too narrow, by our tests."], "caution": "Some of these results are doubtful; see the notes after them.", "values": {"largest_longitudinal_e_C_per_m2": 0.74, "largest_longitudinal_d_pC_per_N": null, "largest_shear_d_pC_per_N": null, "size_of_hydrostatic_d_pC_per_N": null, "largest_longitudinal_g_mV_m_per_N": null, "largest_thickness_coupling_k2_percent": null, "largest_shear_thickness_coupling_k2_percent": null, "largest_clamped_film_e31f_C_per_m2": null, "largest_harvesting_figure_GPa": null, "e_C_per_m2": {"e11": 0.09, "e12": -0.07, "e13": 0.13, "e14": -0.38, "e15": 0.16, "e16": -0.04, "e21": -0.03, "e22": -0.21, "e23": -0.05, "e24": 0.1, "e25": -0.12, "e26": 0.05, "e31": 0.11, "e32": -0.08, "e33": -0.11, "e34": -0.34, "e35": 0.33, "e36": -0.16}, "d_pC_per_N": null}, "structure": {"cell": {"a": 4.19, "b": 8.306, "c": 9.572, "alpha": 100.17, "beta": 104.66, "gamma": 92.24}, "sites": [["La", "1a", 0, 0, 0], ["La", "1a", 0.0089, 0.4961, 0.9889], ["La", "1a", 0.3453, 0.1878, 0.7309], ["La", "1a", 0.3503, 0.6951, 0.7333], ["As", "1a", 0.6344, 0.9479, 0.3474], ["As", "1a", 0.9014, 0.3907, 0.369], ["O", "1a", 0.4285, 0.4695, 0.8575], ["O", "1a", 0.4327, 0.9724, 0.8719], ["O", "1a", 0.926, 0.2172, 0.8624], ["O", "1a", 0.9342, 0.7253, 0.8667], ["S", "1a", 0.086, 0.1383, 0.3808], ["S", "1a", 0.5248, 0.2996, 0.1539], ["S", "1a", 0.7236, 0.7532, 0.1745], ["S", "1a", 0.7192, 0.423, 0.5729], ["S", "1a", 0.781, 0.8895, 0.5735]], "relaxed_in": "r²SCAN", "starting_structure": "a calculated one from the Materials Project"}, "ground_state": {"method": "r²SCAN", "program": "dft", "energy_above_hull_meV_per_atom": 47, "magnetic_order": "none"}, "notes_on_the_results": {"notes": ["Elastic constants, with the atoms free and no field: C₁₁ = 110, C₁₂ = 45.5, C₁₃ = 40.8, C₂₂ = 113, C₂₃ = 39.4, C₃₃ = 82.5, C₄₄ = 17.5, C₅₅ = 13.4 and C₆₆ = 42.9 GPa, among others.", "The longitudinal e is largest in size along (x, y, z) = (0.56, −0.50, 0.66), at +0.74 C/m². Of that, −0.06 comes from the electrons with the atoms held, and +0.80 from the atoms' shifts, to which the vibration at 47 cm⁻¹ (78% S and 14% La, by kinetic energy) gives +0.92.", "The coupling k² of a plate's longitudinal thickness vibration is too unsure to count as a result, since a strain or a vibration is so soft that a small error in its stiffness would change it by more than a quarter. A shear thickness vibration's k² is too unsure to count as a result, since a small error in the forces would change it by more than a quarter.", "A clamped film's transverse coefficient e₃₁,f is too unsure to count as a result, since a small error in the forces would change it by more than a quarter.", "The strain coefficients d are too unsure to count one by one, since together they would change by more than a quarter with C₁₁, C₂₂, … C₆₆ each 1 GPa stiffer and the vibrations stiffer by their likely error. Most of that change comes from the vibrations, the lowest of which is at 47 cm⁻¹. So stiffened, the largest longitudinal d would be 29.0 pC/N, a plate's largest voltage coefficient g would be 156 mV m/N and the largest shear coefficient would be 41.1 pC/N. The hydrostatic coefficient is too unsure to count as a result, since a small error in the forces would change it by more than a quarter.", "Those oversensitive figures came out as follows: the longitudinal k² 5.1%, the shear k² 20.7%, e₃₁,f 1.37 C/m², e₃₁,f²/ε 10.3 GPa, the largest longitudinal d 59.6 pC/N, a plate's largest g 260.2 mV m/N, the largest shear coefficient 81.9 pC/N and the hydrostatic coefficient 13.5 pC/N.", "The remaining notes are on the crystal's structure and ground state.", "The crystal's relaxation moved far from the starting structure."]}, "run_times": {"this_property": ["r²SCAN DFPT Γ-point phonons, permittivity and Born charges with their ground state (15 atoms, 56 k-points, further k-points of its own for the field's response): 7 s on one H100 GPU.", "r²SCAN single point with Berry-phase polarisation, 13 runs (15 atoms, 54 k-points): 45 to 68 s each on 4 vCPUs (Intel Xeon), summing to 12 min.", "Together these used 49 vCPU-minutes and 7 s of an H100."]}}